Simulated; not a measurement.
{"formula": "CoAl", "space_group": "Pm-3m", "property": "relaxed structure and ground state", "method": {"name": "rev-vdW-DF2", "program": "VASP 6.6.1", "in_general": "The crystal is relaxed with density functional theory in VASP, a plane-wave PAW code, using rev-vdW-DF2, a nonlocal van der Waals functional, with spin. DFT starts from a learned potential's guess (PET-MAD or PET-OMat) where that lies near the starting structure, and from the starting structure too where the guess goes far. A few collinear magnetic orders are tried wherever a moment survives, and the relaxation keeps the starting symmetry unless such an order lowers it. All this is at 0 K, for perfectly ordered crystals, without zero-point energy, spin–orbit coupling or a Hubbard U. VASP gives the energies, forces and stresses, and our own optimiser moves the atoms and the cell, with the stress corrected for the finite cutoff."}, "structure": {"cell": {"a": 2.837}, "sites": [["Co", "1a", 0, 0, 0], ["Al", "1b", 0.5, 0.5, 0.5]], "relaxed_in": "rev-vdW-DF2", "starting_structure": "a calculated one from the Open Quantum Materials Database", "before_relaxation": {"space_group": "Pm-3m", "cell": {"a": 2.82}, "sites": [["Co", "1a", 0, 0, 0], ["Al", "1b", 0.5, 0.5, 0.5]]}}, "values": {"volume_Å3_per_atom": 11.42, "density_g_per_cm3": 6.25, "formation_energy_eV_per_atom": -0.611, "band_gap_eV": 0.0, "magnetic_order": "none"}, "notes_on_the_results": {"notes": ["Relaxed CoAl: space group Pm-3m, 2 atoms in the primitive cell, 11.42 Å³ per atom, 6.25 g/cm³", "Neighbours: Co has 8 Al at 2.46 Å and 6 Co at 2.84 Å. Al has 8 Co at 2.46 Å and 6 Al at 2.84 Å.", "Formation energy: −0.611 eV per atom, from ferromagnetic hcp Co (space group P6_3/mmc) and fcc Al (space group Fm-3m).", "Magnetism: no moments. No lower state came from starting with parallel or opposed spins.", "Band gap (rev-vdW-DF2): none, so it is a metal. The density of states at the Fermi level, averaged over about 0.1 eV, is 0.37 per eV per atom."]}, "run_times": {"this_calculation": ["VASP, rev-vdW-DF2 single point, 9 runs (light settings): from 8 s (2 atoms, 13×13×13 k-mesh) to 42 s (4 atoms, 1,024 k-points, spin-polarised) on 16 vCPUs, summing to 2.9 min.", "The learned potential PET-OMat, finite-difference Hessian to precondition DFT's relaxation, 2 runs (2 atoms): 10 s each on 4 vCPUs (AMD EPYC).", "VASP, rev-vdW-DF2 relaxation, 2 runs (2 atoms, 3 steps): 24 s (2,048 k-points) and 44 s (4,394 k-points) on 16 vCPUs (AMD EPYC).", "VASP, rev-vdW-DF2 single point with band energies (2 atoms, 2,048 k-points, bands at 176 k-points): 22 s on 16 vCPUs (AMD EPYC).", "Together these used 72 vCPU-minutes."]}}